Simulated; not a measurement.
{"formula": "CuFeBr3Cl", "space_group": "P1", "property": "effective masses", "method": {"name": "r²SCAN+U+rVV10 without spin–orbit coupling or phonons, as the bare bands' conductivity masses, averaged over each edge's carriers at 300 K", "program": "The DFT code and BoltzTraP2 26.3.1"}, "notes": ["A carrier's mass is the harmonic mean over directions.", "The distance to the next band is the least at one k-point, among the states within 0.1 eV of the edge.", "The moments are held in their order, which a real crystal may have lost at 300 K. Another order, even of nearly the same energy, can halve or double a heavy mass.", "Values are capped at 50 mₑ. A heavier mass is only rough, and the interpolation's noise can make it far too light.", "These masses can depend strongly on the U, and with the same U two codes differed by a quarter in one of our tests. Real carriers in such a crystal may hop as small polarons, which are left out.", "The remaining notes are on the crystal's structure and ground state.", "r²SCAN binds monovalent Cu in halides too weakly against divalent Cu and the metal, by 0.3 to 0.5 eV for each Cu atom in our tests against measurement. So it makes the real CuCl, CuBr and CuI unstable, and halides with less Cu too stable.", "In our tests on five chlorides and bromides, the gap in r²SCAN with a U was up to 1.5 eV too narrow.", "r²SCAN+U+rVV10 can choose the wrong magnetic order, or give one to a crystal that really has none."], "caution": "Some of these results are doubtful; see the notes after them.", "structure": {"cell": {"a": 5.509, "b": 5.518, "c": 6.547, "alpha": 114.95, "beta": 114.5, "gamma": 89.82}, "sites": [["Cu", "1a", 0, 0, 0], ["Fe", "1a", 0.7568, 0.242, 0.4866], ["Br", "1a", 0.1343, 0.121, 0.7422], ["Br", "1a", 0.3862, 0.8614, 0.2419], ["Br", "1a", 0.6228, 0.6105, 0.7414], ["Cl", "1a", 0.8712, 0.3559, 0.2438]], "relaxed_in": "r²SCAN+U+rVV10 (U = 2.5 eV on Fe)", "starting_structure": "a calculated one from the Open Quantum Materials Database"}, "values": {"electron_mass_mₑ": 29, "electron_masses_by_direction_mₑ": {"at 18° from [1−10]": 17, "at 18° from [110]": 25, "normal to the ab plane": "over 50"}, "electron_density_of_states_mass_mₑ": 12, "effective_density_of_conduction_states_at_300_K_per_cm3": 1.1e+21, "distance_to_the_next_conduction_band_of_its_spin_eV": 0.02, "hole_mass_mₑ": 6.5, "hole_masses_by_direction_mₑ": {"along [110]": 3.4, "at 11° from the normal to the ab plane": 10, "at 11° from [1−10]": 15}, "hole_density_of_states_mass_mₑ": 8.2, "effective_density_of_valence_states_at_300_K_per_cm3": 5.9e+20, "distance_to_the_next_valence_band_of_its_spin_eV": 0.01}, "ground_state": {"method": "r²SCAN+U+rVV10", "program": "dft", "energy_above_hull_meV_per_atom": 82, "magnetic_order": "antiferromagnetic"}, "notes_on_the_results": {"notes": ["Electrons: 17.0 mₑ at 18° from [1−10], 25.1 at 18° from [110] and 190 normal to the ab plane, with a harmonic mean of 28.9. Their density-of-states mass, with all bands and valleys, is 12.2 mₑ. At the edge's own wavevector, the next band of its spin lies 0.30 eV higher. Among the states within 0.1 eV of the edge, that vertical distance falls to about 0.02 eV.", "The gap of these bands, 1.10 eV, is well under HSE06's, 2.08, but HSE06 can overstate the gaps of such compounds, so either may be the nearer.", "The magnetic cell is twice as large as the crystal's primitive cell. That folds the bands, so the next band can be the same one, brought from another wavevector.", "A check of the slopes at some points suggests that the interpolation makes the holes about 8% too heavy."], "on_the_method": {"known_error": "We have no test on magnets or on bands as narrow as its electrons' and holes', whose masses depend strongly on the functional and the U, and whose real carriers often hop as small polarons."}}, "run_times": {"this_property": ["r²SCAN+U+rVV10 single point with band energies, 5 runs (12 atoms, 147 k-points, spin-polarised): from 41 s (bands at 266 k-points) to 2.2 min (bands at 283 k-points) on 16 vCPUs, summing to 6.0 min.", "BoltzTraP2, band interpolation and Boltzmann transport (12 atoms, 22 bands, 599 irreducible k-points): 13 s on 4 vCPUs (AMD EPYC).", "Together these used 96 vCPU-minutes."]}}